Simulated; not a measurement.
{"subject": "Diffusion of one Ru adatom on Cu(100) with Au in a quarter of its top layer", "series": ["Adatoms on Cu(100) with Au in a quarter of its top layer, in which the adatom changes", "Ru adatoms on Cu(100), with a solute in a quarter of its top layer, in which the solute changes"], "substrate": "The cell has Au₄Cu₇₆ and one adatom, in 10.07 × 10.07 Å at 90°, and is 22.6 Å high. It was cut from the fcc crystal (a = 3.561 Å in r²SCAN+rVV10), with close-packed rows along x, and its lowest 32 atoms are held. The added element's arrangement is a chosen model, p(2×2), and wasn't compared with others, such as mixed, clustered or misfitted ones. The clean slab was relaxed in each semilocal method, also from one random shake, which found nothing lower by over 0.02 eV. No other reconstruction was tried, whatever the real face does.", "method": {"r²SCAN+rVV10": "Plane-wave PAW in the DFT code, with a cutoff of 450 eV (the middle of a smooth one), 3 × 3 k-points centred on Γ, Gaussian smearing of 0.15 eV extrapolated to zero, and a dipole correction. Spin is collinear, with a free moment. Each site and saddle is converged to 0.03 eV/Å on DFT's own forces, and each saddle's DFT curvature along its path is negative or nearly zero, unless a doubt says otherwise. Forces had an SCF tolerance of 1e-6 eV an atom, which is looser than the default. Each energy had the default, and the program's search for lower electronic states.", "PBEsol": "Converged in the same way at its own lattice constant (+0.1%), with a cutoff of 420 eV. Its points began at r²SCAN+rVV10's, and it had no search of its own for other sites or paths.", "RPBE": "Converged in the same way at its own lattice constant (+3.2%), with a cutoff of 420 eV. Its points began at r²SCAN+rVV10's, and it had no search of its own for other sites or paths.", "search": "The learned potential PET-MAD-S v1.6.0 and then PET-OMat-S v1.0.0, corrected to this case's 29 r²SCAN+rVV10 points, proposed the structures. From 9 unlike places it found 1 site and traced 2 paths between sites, and 5 exchanges with one surface atom, of which DFT followed the lowest if it came within about 0.6 eV of the hops. Every energy here is DFT's, but which sites a saddle joins, and the stability of each point in other directions, rest on that corrected potential.", "left_out": "The energies have no zero-point or thermal part, and no spin–orbit coupling. The cell is neutral, and the surface has no defects but those named."}, "known_errors": ["No measurement on a strained, capped, alloyed or partly covered metal was compared. Against 87 measured barriers on flat faces, mostly of metals, r²SCAN+rVV10's median error is 26% (0.08 eV), more often too high than too low, which misses our mark of 20%. Between cases that share an adatom or a substrate and differ by over 0.1 eV, it has the right order in 169 of 186 pairs, with a mean error of 47% of the mean difference. The measurements have errors too, and those of different laboratories sometimes differ severalfold. On the 67 that all three have, the median errors are 25% in r²SCAN+rVV10, 26% in PBEsol and 19% in RPBE.", "Against 26 measured adsorption energies of metal atoms, nearly all on metals, r²SCAN+rVV10's median error is 26% (0.53 eV; always guessing the measured median gives 15%), and it binds too strongly in 21. That misses our mark of 10%.", "A harder search from other starts, begun on another potential, was made for 24 random cases of this sort. It changed none of 31 barriers by over 0.03 eV, and 2 more had a value in only one of the searches. Rearranged structures are only met by chance, and it met one over 0.1 eV below the usual search's lowest in 1 of those cases. In one its lowest site was 1.6 eV (20%) higher.", "In 15 random cases on flat metals, two more layers with a finer k-mesh and more vacuum changed barriers by a mean of 0.01 eV (2% of their mean size) and at most 0.03 eV, and adsorption energies by a mean of 0.04 eV (1% or less of their mean size) and at most 0.14 eV. In 1 case the larger cell gave no barrier. In one more the two cells' lowest sites were unlike structures, 2.8 eV apart.", "In 11 random cases on flat metals, a wider cell changed barriers by a mean of 0.01 eV (3% of their mean size) and at most 0.07 eV, and adsorption energies by a mean of 0.04 eV (1% of their mean size) and at most 0.11 eV. In one more the two cells' lowest sites were unlike structures, 1.1 eV apart."], "meanings": "An adsorption energy is from the clean slab and the free atom, and is negative where the atom binds. A barrier for hopping is the highest saddle on the lowest route that was found from the adatom's lowest site to a copy of it, less that site's energy. A structure counts as rearranged, and not as a site, if an atom of the slab has left its place, or if the adatom lies over 2 Å below where it would touch the slab from above (by covalent radii).", "doubts": ["Some of these results are doubtful; see the notes after them."], "energies_eV": {"barrier for hopping, in the easiest direction": {"r²SCAN+rVV10": 0.596, "PBEsol": 0.775, "RPBE": 0.651}, "adsorption energy": {"r²SCAN+rVV10": -3.669, "PBEsol": -4.322, "RPBE": -2.995}, "adsorption energy in the rearranged structure": {"r²SCAN+rVV10": -4.564}}, "not_found": ["The barrier for exchange with a surface atom isn't given in r²SCAN+rVV10, PBEsol and RPBE, as r²SCAN+rVV10's lowest route slides a whole endless row of the surface, which only so small a cell allows. That route's top lies 0.47, 0.38 and 0.34 eV above the site."], "agreement_between_methods": ["The barrier for hopping spans 0.179 eV among these 3 methods, or 27% of their mean size.", "The adsorption energy spans 1.327 eV among these 3 methods, or 36% of their mean size.", "They agree on the sign of each energy that more than one of them gives."], "rates_per_second": {"about": "At 25, 100, 250 and 400 °C, for crossing one copy of that saddle from the site that its barrier counts from, by transition-state theory with no tunnelling or recrossing. Every method takes r²SCAN+rVV10's prefactors, which treat the adatom alone, on a held slab, as a quantum harmonic oscillator. The prefactors haven't been checked against measurements, and an error of 0.1 eV in a barrier changes a rate 49-fold at 25 °C and 5.6-fold at 400 °C.", "hopping, in the easiest direction": {"prefactor": "4.6e12, 4.6e12, 4.6e12, 4.6e12 (from vibrations of 3.0, 3.8 and 4.7 THz at the site, and 2.2 and 5.5 THz across the saddle)", "r²SCAN+rVV10": "3.9e2, 4.1e4, 8.3e6, 1.6e8", "PBEsol": "3.7e-1, 1.6e2, 1.6e5, 7.2e6", "RPBE": "4.6e1, 7.4e3, 2.4e6, 6.1e7", "fastest_over_slowest": "1.1e3, 2.6e2, 53, 22"}}, "routes_in_r²SCAN+rVV10": {"barrier for hopping, in the easiest direction": "Routes of this height span the whole plane. On the corrected potential one of them has 2 moves, of 2.9 and 2.1 Å, and advances by (5.0, 0.0) Å."}, "sites_and_saddles_in_r²SCAN+rVV10": {"lowest site": {"place": "0.3 Å from a fourfold hollow", "nearest_neighbours_A": "1 Cu at 2.42, 1 Cu at 2.48, 1 Cu at 2.49, 1 Au at 2.63", "height_over_the_clean_slab's_outermost_atom_A": 1.54, "most_displaced_atom_of_the_slab": "Au, by 0.14 Å", "adatom's_Bader_charge_e": 0.11, "adatom's_Hirshfeld_moment_muB": 2.35, "cell's_moment_muB": 2.24, "change_in_the_work_function_eV": -0.35, "atoms_around_the_adatom_A": "Ru 0.00 0.00 0.00; Cu -1.14 -1.14 -1.79; Cu -1.05 1.46 -1.72; Cu 1.46 -1.05 -1.72; Au 1.53 1.53 -1.48; Cu 0.18 0.18 -3.52; Au -3.56 1.43 -1.53; Au 1.43 -3.56 -1.53; Cu -3.62 -1.09 -1.75; Cu -1.09 -3.62 -1.75"}, "saddle of the hop": {"energy_over_the_lowest_site_eV": 0.596, "place": "the site atop an atom", "nearest_neighbours_A": "1 Cu at 2.30", "height_over_the_clean_slab's_outermost_atom_A": 1.55, "most_displaced_atom_of_the_slab": "Cu, by 0.53 Å", "adatom's_Bader_charge_e": 0.2, "adatom's_Hirshfeld_moment_muB": 2.59, "cell's_moment_muB": 2.43, "change_in_the_work_function_eV": -0.38, "adatom's_rough_share_of_the_motion_along_the_path": 0.91, "atoms_around_the_adatom_A": "Ru 0.00 0.00 0.00; Cu 0.00 0.00 -2.30; Au -2.44 0.00 -1.45; Au 2.44 0.00 -1.45; Cu 0.00 -2.40 -1.71; Cu 0.00 2.40 -1.71; Cu 2.52 -2.51 -1.73; Cu -2.52 -2.51 -1.73; Cu 2.52 2.51 -1.73; Cu -2.52 2.51 -1.73; Cu 1.33 -1.34 -3.64; Cu -1.33 -1.34 -3.64; Cu 1.33 1.34 -3.64; Cu -1.33 1.34 -3.64"}, "saddle of the exchange, whose barrier isn't given": {"nearest_neighbours_A": "1 Cu at 2.36, 2 Cu at 2.40, 1 Au at 2.70, 1 Au at 2.71, 1 Cu at 2.77", "height_over_the_clean_slab's_outermost_atom_A": 0.96, "most_displaced_atom_of_the_slab": "Cu, by 2.26 Å, with its neighbours 2 Cu at 2.32, 1 Ru at 2.36 Å", "adatom's_Bader_charge_e": 0.08, "adatom's_Hirshfeld_moment_muB": 2.09, "cell's_moment_muB": 2.18, "change_in_the_work_function_eV": -0.15, "adatom's_rough_share_of_the_motion_along_the_path": 0.49, "atoms_around_the_adatom_A": "Ru 0.00 0.00 0.00; Cu 2.35 -0.01 0.23; Cu -1.50 1.44 -1.20; Cu -1.57 -1.37 -1.20; Au 1.12 -2.34 -0.71; Au 1.09 2.38 -0.72; Cu -0.16 0.03 -2.77; Cu 2.29 0.02 -2.91; Cu -0.18 -2.48 -2.98; Cu -0.18 2.55 -2.99; Cu 3.52 1.35 -1.24; Cu -2.69 0.03 -2.93; Cu 3.59 -1.30 -1.24; Cu -1.22 -3.78 -1.16"}, "end of the exchange": {"nearest_neighbours_A": "1 Cu at 2.48, 1 Cu at 2.54, 2 Cu at 2.58, 1 Au at 2.59, 2 Cu at 2.59, 1 Cu at 2.61, 1 Au at 2.64", "height_over_the_clean_slab's_outermost_atom_A": -0.1, "most_displaced_atom_of_the_slab": "Cu, by 2.56 Å, with its neighbours 1 Cu at 2.38, 1 Cu at 2.42, 1 Ru at 2.48, 1 Au at 2.55 Å", "place": "in the place of the atom that it pushed out", "adatom's_Bader_charge_e": 0.02, "adatom's_Hirshfeld_moment_muB": 1.39, "cell's_moment_muB": 1.53, "change_in_the_work_function_eV": -0.17, "atoms_around_the_adatom_A": "Ru 0.00 0.00 0.00; Cu 1.48 1.15 1.63; Cu -2.54 -0.02 -0.13; Cu 1.25 1.25 -1.87; Cu -1.26 1.25 -1.88; Au -0.01 -2.58 0.14; Cu 1.26 -1.27 -1.88; Cu 2.59 -0.04 -0.11; Cu -1.27 -1.27 -1.89; Au -0.06 2.63 0.22; Cu 2.50 2.52 -0.09; Cu -2.54 2.48 -0.10; Cu 2.51 -2.54 -0.09; Cu -2.52 -2.53 -0.10; Cu 0.00 -0.01 -3.66"}, "rearranged structure": {"energy_over_the_lowest_site_eV": -0.895, "nearest_neighbours_A": "1 Cu at 2.51, 1 Cu at 2.53, 1 Cu at 2.55, 1 Cu at 2.58, 2 Cu at 2.62, 1 Cu at 2.63, 1 Au at 2.64, 1 Au at 2.66", "height_over_the_clean_slab's_outermost_atom_A": -0.09, "most_displaced_atom_of_the_slab": "Cu, by 2.55 Å, with its neighbours 1 Cu at 2.39, 1 Cu at 2.44, 2 Cu at 2.50, 1 Cu at 2.51, 1 Cu at 2.52, 1 Ru at 2.53, 1 Cu at 2.56, 1 Au at 2.60 Å", "adatom's_Bader_charge_e": 0.04, "adatom's_Hirshfeld_moment_muB": 1.46, "cell's_moment_muB": 1.62, "change_in_the_work_function_eV": -0.06, "atoms_around_the_adatom_A": "Ru 0.00 0.00 0.00; Cu 0.02 -2.50 -0.14; Cu -2.52 0.11 -0.10; Cu -1.23 -1.17 -1.90; Cu 1.29 -1.19 -1.89; Cu 1.27 1.33 -1.86; Cu -1.23 1.34 -1.89; Cu 0.02 2.63 -0.09; Au -1.31 1.46 1.76; Au 2.66 0.09 0.11; Cu -2.47 -2.33 -0.11; Cu 2.53 -2.42 -0.11; Cu 2.53 2.61 -0.10; Cu -2.56 2.61 -0.11; Cu 0.03 0.08 -3.68"}}, "clean_surface": {"work_function_eV": {"r²SCAN+rVV10": 4.79, "PBEsol": 4.83, "RPBE": 4.5}, "top_layer's_d_band_centre_from_the_Fermi_level_eV": {"r²SCAN+rVV10": {"Au": -4.26, "Cu": -2.52}}}, "free_atom": {"moment_muB": {"r²SCAN+rVV10": 4.0, "PBEsol": 4.0, "RPBE": 4.0}}, "notes_on_the_results": {"doubts": ["The search met a structure in which the atom has gone beneath the surface, or displaced or reacted with its atoms, and which is 0.90 eV lower in r²SCAN+rVV10. So any barriers are those of a metastable adatom, and the barrier to that structure, which wasn't calculated, may be lower."]}, "run_times": ["r²SCAN+rVV10 relaxation of a bulk metal in the DFT code (1 atoms): 8 s on 8 vCPUs (AMD EPYC).", "r²SCAN+rVV10 relaxation of a clean slab (80 atoms): 375 s on 16 vCPUs (AMD EPYC).", "search for sites and paths on the learned potential PET-MAD-S v1.6.0 (81 atoms): 537 s on 8 vCPUs (Intel Xeon).", "r²SCAN+rVV10 single points that steer the search in the DFT code, 9 runs (81 atoms): 86 to 467 s each on 16 vCPUs (AMD EPYC, AMD EPYC 9755, Intel Xeon, Intel Xeon 6975P-C).", "search for sites and paths on the learned potential PET-OMat-S v1.0.0, corrected to the DFT points so far, 3 runs (81 atoms): 192 to 340 s each on 8 vCPUs (AMD EPYC, Intel Xeon).", "r²SCAN+rVV10 points that settle a minimum, and its search for lower states, in the DFT code, 3 runs (81 atoms): 417 to 530 s each on 16 vCPUs (AMD EPYC, Intel Xeon).", "r²SCAN+rVV10 points that settle a saddle, and its search for lower states, in the DFT code, 2 runs (81 atoms): 535 to 901 s each on 16 vCPUs (AMD EPYC, Intel Xeon).", "r²SCAN+rVV10 single point of a clean slab, with the search for lower states, in the DFT code (80 atoms): 609 s on 16 vCPUs (AMD EPYC).", "r²SCAN+rVV10 states of a free atom in the DFT code (1 atoms): 40 s on 8 vCPUs (AMD EPYC).", "r²SCAN+rVV10 single points for the adatom's vibrations in the DFT code, 2 runs (81 atoms): 454 to 704 s each on 16 vCPUs (AMD EPYC, AMD EPYC 9R45).", "PBEsol relaxation of a bulk metal in the DFT code (1 atoms): 7 s on 8 vCPUs (AMD EPYC).", "PBEsol relaxation of a clean slab, 2 runs (80 atoms): 21 to 342 s each on 16 vCPUs (AMD EPYC, Intel Xeon).", "PBEsol single point of a clean slab, with the search for lower states, in the DFT code (80 atoms): 307 s on 16 vCPUs (AMD EPYC).", "PBEsol states of a free atom in the DFT code (1 atoms): 14 s on 8 vCPUs (AMD EPYC).", "PBEsol points that settle a minimum, and its search for lower states, in the DFT code (81 atoms): 761 s on 16 vCPUs (Intel Xeon).", "PBEsol points that settle a saddle, and its search for lower states, in the DFT code, 2 runs (81 atoms): 343 to 360 s each on 16 vCPUs (AMD EPYC).", "RPBE relaxation of a bulk metal in the DFT code (1 atoms): 6 s on 8 vCPUs (AMD EPYC).", "RPBE relaxation of a clean slab, 2 runs (80 atoms): 36 to 326 s each on 16 vCPUs (AMD EPYC).", "RPBE single point of a clean slab, with the search for lower states, in the DFT code (80 atoms): 225 s on 16 vCPUs (AMD EPYC).", "RPBE states of a free atom in the DFT code (1 atoms): 16 s on 8 vCPUs (AMD EPYC).", "RPBE points that settle a minimum, and its search for lower states, in the DFT code (81 atoms): 260 s on 16 vCPUs (AMD EPYC).", "RPBE points that settle a saddle, and its search for lower states, in the DFT code, 2 runs (81 atoms): 844 to 864 s each on 16 vCPUs (AMD EPYC 9755, Intel Xeon 6975P-C)."]}